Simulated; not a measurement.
{"formula": "YCoC", "space_group": "P4_2/mmc", "property": "altermagnetism and spin splitting", "method": {"name": "r²SCAN", "program": "dft", "known_error": "Its classing of a given order agreed with a second analysis for all 137 antiferromagnets in our tests, so it is as sure as the calculated order and structure."}, "notes": ["In the calculated order, spins are opposed in half of the Co–Co pairs at 3.47 Å and in half at 3.63 Å. The real crystal's pattern can be another.", "The remaining notes are on the crystal's structure and ground state.", "r²SCAN can give a metal moments that are too large, or that the real one lacks, and can choose the wrong order."], "structure": {"cell": {"a": 3.632, "c": 6.946}, "sites": [["Y", "2e", 0, 0, 0.25], ["Co", "2b", 0.5, 0.5, 0], ["C", "2c", 0, 0.5, 0]], "relaxed_in": "r²SCAN", "starting_structure": "a calculated one from the Materials Project"}, "values": {"is_altermagnet": false, "largest_spin_moment_within_a_sphere_μB": 1.34, "best_other_order_less_best_altermagnet_meV_per_magnetic_atom": -145}, "ground_state": {"method": "r²SCAN", "program": "dft", "energy_above_hull_meV_per_atom": 0, "magnetic_order": "antiferromagnetic"}, "notes_on_the_results": {"notes": ["It isn't an altermagnet, since a translation takes one spin's atoms to the other's, which makes the two spins' bands the same at every k-point. Of the orders that were searched, the best altermagnet lies 145 meV per Co higher. That compares the best order of each sort on the structure and k-points of the search's rougher runs, and so leaves out what each gains by relaxing."]}}